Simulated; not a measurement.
{"formula": "Sc3RhO", "space_group": "Cmcm", "property": "Bader charges", "method": {"name": "r²SCAN, with Bader's analysis of the density", "program": "our DFT code", "known_error": "In our tests on over 100 crystals, our DFT code's and VASP's mean charges of an element differed by 0.01 e in the median, and by about 0.3 e at most, in perchlorates, where our DFT code's match a calculation with all the electrons."}, "notes": ["Sites are numbered by element in the order of the structure's list, and are given only where an element's atoms differ by 0.05 e or more.", "A Bader charge is not an oxidation state: in a salt it's usually smaller, and in an alloy it also counts how the atoms share the space.", "Our own script averages the atoms' charges, and gives any maximum of the density on a bond between two like atoms of a non-metal or metalloid to those atoms.", "Electrons between the atoms, as in an electride, count as an atom's unless the density has a maximum there."], "structure": {"cell": {"a": 3.283, "b": 11.553, "c": 8.472}, "sites": [["Sc", "4c", 0, 0.0541, 0.25], ["Sc", "8f", 0, 0.3682, 0.061], ["Rh", "4c", 0, 0.7412, 0.25], ["O", "4a", 0, 0, 0]], "relaxed_in": "r²SCAN", "starting_structure": "a calculated one from the Alexandria database"}, "values": {"mean_charges_e": {"Sc": 1.41, "Rh": -2.57, "O": -1.54}, "charges_of_unlike_sites_e": {"Sc1": 1.3, "Sc2": 1.47}, "mean_basin_volumes_Å3": {"Sc": 11.9, "Rh": 31.1, "O": 12.8}, "electrons_outside_the_atoms_per_formula_unit": 0.13}, "ground_state": {"method": "r²SCAN", "program": "our DFT code", "energy_above_hull_meV_per_atom": 24, "magnetic_order": "none"}, "notes_on_the_results": {"notes": ["The density has maxima away from the nuclei, whose 0.13 electrons per formula unit belong to no atom."]}, "run_times": {"this_property": ["Our DFT code, r²SCAN single point with Bader charges (10 atoms, 600 k-points): 39 s on 4 vCPUs (AMD EPYC)."]}}